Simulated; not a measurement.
{"material": "amorphous Al₀.₇Y₀.₃O₁.₅ on monolayer MoTe₂", "family": "amorphous insulators on monolayer channels", "design": {"channel": "MoTe2", "host": "Al", "guest": "Y", "share": 0.3, "nitrogen": 0}, "what": "one periodic stack of amorphous Al₀.₇Y₀.₃O₁.₅ and monolayer MoTe₂, with two interfaces", "formula": "Al45Mo12Y19H8O100Te24", "method": "A stack is periodic, with one perfect trigonal prismatic sheet of 12 formula units between the two faces of a film of the insulator. The film was melted and quenched alone by the learned potential PET-MAD, with every mass set to 25 u, and four hydrogens on each face, which extra anions balance (two H₂O in an oxide). Restraints kept it within 21 Å, the anions apart, and each hydrogen on an anion near its face. That potential, with D3's dispersion, laid the sheet on the film and set the stack's height. Then r²SCAN+rVV10 relaxed its atoms for up to about eight steps at Γ, and r²SCAN at one other k-point lined up the sheet and the film's middle by the potentials at their atoms. The insulator's edges are medians over 6 cells of the glass alone, which PET-MAD quenched and r²SCAN relaxed. They are from PBE0 with 1/ε∞ of exact exchange, in one snapshot of PET-MAD's zero-point and 300 K vibrations. The sheet is cut from the 2H crystal, as r²SCAN+rVV10 relaxes that. Its edges are the free sheet's in HSE06, each moved as spin–orbit coupling moves r²SCAN's. The code is our DFT code, but for the crystal, the spin–orbit shifts and the glass's ε∞, which are VASP's.", "check_against_measurements": {"summary": "This method failed its check, against 20 barriers for holes by photoemission on MoS₂ and WS₂ of one or more layers. A change of insulator was 1.31 eV off (root mean square), where 0.5 was allowed and predicting no change gives 1.28. The values were 1.0 eV off, and the worst, one each of TiO₂ and ZnO, 2.5 eV. Three changes of channel on silica were 0.95 eV off, against 0.57. Six conduction edges by internal photoemission were from 0.4 eV too low to 1.4 eV too high. These figures are from before hydrogen was tethered to the anions in the melt. The channel's gap, which the barrier for electrons subtracts, is unchecked, as are the density, the permittivity and the bonds.", "properties": {}}, "caveats": ["The barriers rest on the dipoles of the film's faces, which the potential and the assumed amount of hydrogen set, and the standard errors leave that out. The potential feels no long-range field, and nothing keeps a film unpolarised. So a stack's barriers are for the film's middle, between faces whose own can differ by 2 eV. An insulator that is grown on a sheet may meet it quite differently, and its screening of the sheet's gap isn't included.", "A stack has a gap if r²SCAN gives it over 0.3 eV at its one k-point. The others are averaged in, and the mean is unsound if they are the majority.", "By our own rule, a cell is partly crystallised if its cations' strongest Bragg peak is over half a perfect crystal's. Glassy ones have 0.15 to 0.4 of it, and some lie between.", "The hybrid's gaps of these glasses can miss those of real films by about 2 eV either way. Silica's is 9.9 eV against a measured 8.9 (Afanas'ev and Stesmans, 2000).", "The quick quench leaves defects in some films, such as molecules of water, or silicon with under four anions."], "this_stack": {"electron_barrier_ev": 1.911, "hole_barrier_ev": 3.289, "r2scan_gap_at_one_k_point_ev": 1.474}, "mean_of_all_stacks": {"electron_barrier_ev": 2.07, "hole_barrier_ev": 3.133, "percent_with_a_gap": 100.0}, "partly_crystallised": false, "strongest_bragg_peak_of_the_cations": 0.172, "closest_pair_across_without_hydrogen": {"atoms": "Te–O", "angstrom": 3.2}, "hydrogens_on_no_anion": 0, "oxygens_with_two_or_more_hydrogens": 0, "quench_ps": 14.7, "structure_from_learned_potential": {"lattice_angstrom": [[12.271, 0.0, 0.0], [-6.135, 10.627, 0.0], [0.0, 0.0, 25.937]], "sites_fractional": [["Mo", 0.172, 0.6547, 0.0658], ["Te", 0.8379, 0.3209, 0.9953], ["Te", 0.8357, 0.3197, 0.1341], ["Mo", 0.3368, 0.9873, 0.0649], ["Te", 0.0045, 0.6526, 0.997], ["Te", 0.0032, 0.6564, 0.1324], ["Mo", 0.1704, 0.1556, 0.0648], ["Te", 0.8373, 0.8213, 0.9941], ["Te", 0.8368, 0.8214, 0.133], ["Mo", 0.3396, 0.4877, 0.0656], ["Te", 0.0037, 0.1549, 0.9952], ["Te", 0.0028, 0.153, 0.1345], ["Mo", 0.5034, 0.8209, 0.0642], ["Te", 0.1706, 0.4841, 0.9982], ["Te", 0.171, 0.4866, 0.1345], ["Mo", 0.5029, 0.3211, 0.0644], ["Te", 0.1714, 0.9891, 0.9953], ["Te", 0.17, 0.9882, 0.1339], ["Mo", 0.6706, 0.6553, 0.0636], ["Te", 0.3377, 0.3218, 0.9952], ["Te", 0.3372, 0.3208, 0.1349], ["Mo", 0.8375, 0.9882, 0.064], ["Te", 0.5031, 0.6534, 0.9946], ["Te", 0.5056, 0.6562, 0.1338], ["Mo", 0.6711, 0.1548, 0.0643], ["Te", 0.3362, 0.8204, 0.9955], ["Te", 0.3379, 0.8214, 0.1345], ["Mo", 0.8361, 0.4864, 0.0648], ["Te", 0.5035, 0.1541, 0.9953], ["Te", 0.5041, 0.1549, 0.1336], ["Mo", 0.0039, 0.8228, 0.0639], ["Te", 0.6715, 0.4871, 0.9951], ["Te", 0.668, 0.4887, 0.1326], ["Mo", 0.0019, 0.3187, 0.0657], ["Te", 0.6704, 0.9879, 0.9947], ["Te", 0.6703, 0.9876, 0.1333], ["O", 0.7799, 0.0547, 0.475], ["Al", 0.6331, 0.0324, 0.7537], ["Y", 0.5303, 0.8473, 0.5516], ["O", 0.5319, 0.6917, 0.2801], ["O", 0.2378, 0.5229, 0.4327], ["O", 0.5641, 0.1297, 0.416], ["Al", 0.9263, 0.2317, 0.7952], ["Y", 0.1716, 0.0809, 0.6715], ["Al", 0.4076, 0.0702, 0.3196], ["O", 0.7344, 0.7852, 0.4703], ["O", 0.6099, 0.9528, 0.6931], ["O", 0.2767, 0.7194, 0.3097], ["Al", 0.5346, 0.9766, 0.4416], ["Y", 0.8081, 0.6717, 0.8185], ["Al", 0.3923, 0.8212, 0.3546], ["O", 0.1353, 0.322, 0.2586], ["O", 0.6485, 0.5175, 0.5041], ["O", 0.9561, 0.5151, 0.4103], ["Y", 0.9467, 0.8839, 0.4706], ["Al", 0.835, 0.0748, 0.5371], ["O", 0.8803, 0.4343, 0.5993], ["Y", 0.1919, 0.211, 0.4871], ["O", 0.4804, 0.5756, 0.4575], ["O", 0.1744, 0.5336, 0.6138], ["O", 0.8054, 0.4685, 0.8121], ["O", 0.2469, 0.9415, 0.812], ["O", 0.3269, 0.6733, 0.507], ["Al", 0.511, 0.5993, 0.6109], ["Al", 0.1204, 0.9747, 0.7986], ["Al", 0.4718, 0.4522, 0.4171], ["Al", 0.2924, 0.9266, 0.5875], ["O", 0.0997, 0.6143, 0.2374], ["O", 0.5296, 0.3494, 0.3969], ["O", 0.8464, 0.4797, 0.2295], ["O", 0.9668, 0.379, 0.7667], ["O", 0.5496, 0.2145, 0.3152], ["O", 0.913, 0.7372, 0.6525], ["O", 0.0409, 0.9521, 0.3423], ["O", 0.9683, 0.0608, 0.522], ["O", 0.227, 0.6438, 0.8015], ["O", 0.7756, 0.7909, 0.3281], ["O", 0.6488, 0.6003, 0.631], ["O", 0.8648, 0.6191, 0.5506], ["Al", 0.4638, 0.6149, 0.3375], ["Y", 0.8441, 0.5573, 0.4704], ["Al", 0.5145, 0.1372, 0.5316], ["Al", 0.0488, 0.2271, 0.3101], ["O", 0.3771, 0.8713, 0.4188], ["O", 0.5776, 0.3502, 0.7646], ["O", 0.5459, 0.8262, 0.4682], ["O", 0.6335, 0.4964, 0.8608], ["Al", 0.6473, 0.3824, 0.8274], ["Y", 0.678, 0.1409, 0.3486], ["O", 0.7418, 0.2052, 0.6542], ["O", 0.4667, 0.7193, 0.7495], ["O", 0.5366, 0.0984, 0.7445], ["Al", 0.7909, 0.2725, 0.5911], ["O", 0.0689, 0.2418, 0.431], ["O", 0.5613, 0.5652, 0.367], ["O", 0.6411, 0.7043, 0.818], ["O", 0.3743, 0.3795, 0.7852], ["Al", 0.0305, 0.0267, 0.5762], ["O", 0.3312, 0.0932, 0.3791], ["O", 0.3713, 0.1763, 0.7028], ["Y", 0.5326, 0.1626, 0.6653], ["O", 0.2448, 0.495, 0.7195], ["Al", 0.5484, 0.3572, 0.3246], ["O", 0.0779, 0.2531, 0.7794], ["O", 0.3888, 0.4494, 0.6248], ["Al", 0.9205, 0.4921, 0.7685], ["Al", 0.9869, 0.6712, 0.3852], ["Y", 0.4011, 0.1342, 0.7866], ["O", 0.8216, 0.6382, 0.3992], ["O", 0.6146, 0.9385, 0.806], ["O", 0.9378, 0.6577, 0.8814], ["O", 0.7169, 0.8144, 0.6873], ["O", 0.2065, 0.2733, 0.6889], ["O", 0.5318, 0.0111, 0.5093], ["Al", 0.6949, 0.4408, 0.7186], ["O", 0.3118, 0.4726, 0.3377], ["O", 0.0825, 0.6942, 0.6043], ["O", 0.7223, 0.9658, 0.5811], ["Al", 0.196, 0.509, 0.4976], ["O", 0.6557, 0.2657, 0.56], ["Y", 0.193, 0.5253, 0.277], ["O", 0.0173, 0.6542, 0.7645], ["O", 0.4611, 0.703, 0.6424], ["O", 0.4271, 0.1748, 0.4879], ["O", 0.994, 0.2901, 0.6761], ["Al", 0.408, 0.6729, 0.4457], ["Al", 0.8953, 0.9456, 0.3417], ["O", 0.832, 0.358, 0.3238], ["Al", 0.8326, 0.4884, 0.296], ["Al", 0.7636, 0.7013, 0.6769], ["O", 0.2012, 0.9326, 0.6366], ["O", 0.4348, 0.0692, 0.5917], ["Al", 0.1996, 0.383, 0.3955], ["O", 0.2373, 0.868, 0.5241], ["O", 0.8693, 0.9774, 0.4087], ["O", 0.8842, 0.2141, 0.5696], ["O", 0.4292, 0.6745, 0.8563], ["O", 0.3435, 0.4958, 0.2386], ["Y", 0.6945, 0.4692, 0.584], ["Al", 0.9695, 0.7429, 0.5888], ["O", 0.2503, 0.4251, 0.8547], ["O", 0.2086, 0.1399, 0.8134], ["Al", 0.225, 0.7226, 0.5354], ["Al", 0.7056, 0.9026, 0.4383], ["Al", 0.2943, 0.3581, 0.2843], ["Al", 0.2208, 0.2915, 0.8128], ["Al", 0.0382, 0.5366, 0.5893], ["O", 0.8284, 0.4226, 0.7112], ["Al", 0.7257, 0.6379, 0.3489], ["O", 0.1911, 0.3815, 0.5274], ["O", 0.1039, 0.9444, 0.7312], ["O", 0.6046, 0.3691, 0.6619], ["O", 0.2596, 0.7247, 0.6958], ["Al", 0.565, 0.7939, 0.6954], ["Al", 0.9046, 0.1383, 0.4264], ["Al", 0.9367, 0.3827, 0.3749], ["O", 0.9086, 0.0882, 0.3162], ["O", 0.6962, 0.4968, 0.312], ["O", 0.7415, 0.6006, 0.7304], ["Y", 0.1449, 0.7857, 0.29], ["O", 0.1431, 0.7934, 0.3718], ["O", 0.0931, 0.5646, 0.5232], ["O", 0.8477, 0.2322, 0.4013], ["O", 0.4688, 0.9694, 0.3226], ["Al", 0.5496, 0.7781, 0.812], ["O", 0.0697, 0.3716, 0.3484], ["Al", 0.2631, 0.5773, 0.8543], ["Al", 0.2957, 0.644, 0.7438], ["O", 0.3331, 0.7972, 0.5917], ["Y", 0.2193, 0.9092, 0.4397], ["O", 0.138, 0.0273, 0.4575], ["O", 0.3117, 0.3429, 0.4248], ["O", 0.8745, 0.1851, 0.8563], ["O", 0.0011, 0.8788, 0.5562], ["Y", 0.1214, 0.7424, 0.8361], ["Al", 0.6155, 0.6426, 0.4972], ["O", 0.2601, 0.0099, 0.2892], ["O", 0.4411, 0.7145, 0.3787], ["O", 0.1715, 0.6231, 0.8924], ["O", 0.4248, 0.3421, 0.2892], ["Al", 0.1942, 0.0732, 0.3359], ["Al", 0.1221, 0.3409, 0.7201], ["O", 0.5485, 0.2275, 0.8516], ["Al", 0.8617, 0.2951, 0.7035], ["O", 0.6423, 0.9703, 0.3937], ["O", 0.1814, 0.1636, 0.5804], ["O", 0.9566, 0.6344, 0.3171], ["Y", 0.809, 0.0411, 0.6567], ["O", 0.9751, 0.0298, 0.6381], ["O", 0.1851, 0.2133, 0.3276], ["O", 0.5534, 0.6756, 0.5523], ["Y", 0.4148, 0.3737, 0.7029], ["Y", 0.4791, 0.5225, 0.8465], ["O", 0.8027, 0.1503, 0.7461], ["Y", 0.1828, 0.3453, 0.6087], ["Al", 0.4649, 0.194, 0.422], ["O", 0.9878, 0.8498, 0.8248], ["Al", 0.298, 0.6762, 0.639], ["Y", 0.0966, 0.7767, 0.6937], ["O", 0.0114, 0.7453, 0.4547], ["H", 0.7898, 0.4958, 0.2096], ["H", 0.4302, 0.5648, 0.242], ["H", 0.0107, 0.5664, 0.2275], ["H", 0.6222, 0.7471, 0.2839], ["H", 0.7939, 0.1098, 0.8602], ["H", 0.544, 0.2046, 0.8875], ["H", 0.1314, 0.5879, 0.9248], ["H", 0.9509, 0.7283, 0.9024]]}, "structure_after_r2scan": {"lattice_angstrom": [[12.271, 0.0, 0.0], [-6.135, 10.627, 0.0], [0.0, 0.0, 25.937]], "sites_fractional": [["Mo", 0.1759, 0.5978, 0.0598], ["Te", 0.8261, 0.2627, 0.9876], ["Te", 0.825, 0.2627, 0.1324], ["Mo", 0.315, 0.9176, 0.0597], ["Te", 0.9915, 0.5911, 0.997], ["Te", 0.9931, 0.5956, 0.1219], ["Mo", 0.1713, 0.0953, 0.0592], ["Te", 0.8261, 0.7644, 0.9869], ["Te", 0.827, 0.7618, 0.1301], ["Mo", 0.3129, 0.4157, 0.0598], ["Te", 0.9933, 0.0986, 0.995], ["Te", 0.9931, 0.0974, 0.1242], ["Mo", 0.4953, 0.776, 0.0591], ["Te", 0.1593, 0.4287, 0.9888], ["Te", 0.1601, 0.431, 0.1318], ["Mo", 0.4906, 0.275, 0.0593], ["Te", 0.1612, 0.929, 0.9871], ["Te", 0.1581, 0.9272, 0.1307], ["Mo", 0.6727, 0.5963, 0.0578], ["Te", 0.3248, 0.2622, 0.9874], ["Te", 0.3241, 0.2616, 0.1317], ["Mo", 0.8151, 0.9178, 0.0592], ["Te", 0.4916, 0.5937, 0.9941], ["Te", 0.4945, 0.5962, 0.1231], ["Mo", 0.6735, 0.0962, 0.0596], ["Te", 0.3299, 0.7657, 0.9885], ["Te", 0.3295, 0.7643, 0.1316], ["Mo", 0.81, 0.4131, 0.0599], ["Te", 0.4943, 0.0974, 0.9953], ["Te", 0.4937, 0.097, 0.1242], ["Mo", 0.9929, 0.7748, 0.058], ["Te", 0.6591, 0.4272, 0.9874], ["Te", 0.656, 0.4297, 0.13], ["Mo", 0.9919, 0.2772, 0.0602], ["Te", 0.6611, 0.9303, 0.9874], ["Te", 0.661, 0.9293, 0.1312], ["O", 0.7825, 0.0668, 0.4761], ["Al", 0.6346, 0.0444, 0.7546], ["Y", 0.5337, 0.8607, 0.5523], ["O", 0.5341, 0.7034, 0.2806], ["O", 0.2412, 0.5366, 0.4338], ["O", 0.5665, 0.1422, 0.417], ["Al", 0.9276, 0.2395, 0.7956], ["Y", 0.1745, 0.0944, 0.6727], ["Al", 0.4095, 0.0823, 0.3207], ["O", 0.7376, 0.7977, 0.4719], ["O", 0.61, 0.9652, 0.6939], ["O", 0.2785, 0.7288, 0.3116], ["Al", 0.5378, 0.9896, 0.4426], ["Y", 0.8092, 0.6832, 0.8209], ["Al", 0.3938, 0.8321, 0.3561], ["O", 0.1362, 0.333, 0.2605], ["O", 0.6514, 0.5298, 0.5055], ["O", 0.9584, 0.527, 0.4119], ["Y", 0.9506, 0.898, 0.4725], ["Al", 0.8383, 0.0897, 0.5381], ["O", 0.8829, 0.4489, 0.6003], ["Y", 0.1944, 0.2245, 0.4883], ["O", 0.4839, 0.5886, 0.4584], ["O", 0.1781, 0.5482, 0.6149], ["O", 0.8042, 0.4817, 0.8117], ["O", 0.2495, 0.953, 0.8121], ["O", 0.3306, 0.6864, 0.5081], ["Al", 0.514, 0.6129, 0.6122], ["Al", 0.1226, 0.9866, 0.8003], ["Al", 0.4746, 0.4649, 0.4179], ["Al", 0.2953, 0.9404, 0.5886], ["O", 0.1062, 0.6318, 0.2367], ["O", 0.5317, 0.3617, 0.3976], ["O", 0.8494, 0.4894, 0.2301], ["O", 0.9639, 0.3875, 0.7697], ["O", 0.552, 0.2265, 0.3163], ["O", 0.9161, 0.7525, 0.6544], ["O", 0.0429, 0.9645, 0.3453], ["O", 0.9713, 0.0747, 0.5236], ["O", 0.2315, 0.6595, 0.8026], ["O", 0.7779, 0.8031, 0.3297], ["O", 0.6517, 0.6139, 0.6326], ["O", 0.8674, 0.6348, 0.5521], ["Al", 0.466, 0.6271, 0.3379], ["Y", 0.8475, 0.5716, 0.472], ["Al", 0.5176, 0.1506, 0.5328], ["Al", 0.0507, 0.2389, 0.3123], ["O", 0.38, 0.8828, 0.4203], ["O", 0.5786, 0.3628, 0.7654], ["O", 0.5492, 0.8393, 0.4693], ["O", 0.6344, 0.5084, 0.8621], ["Al", 0.647, 0.3943, 0.8284], ["Y", 0.6807, 0.1528, 0.3491], ["O", 0.7451, 0.2187, 0.6549], ["O", 0.4692, 0.7316, 0.7507], ["O", 0.539, 0.1113, 0.7458], ["Al", 0.7941, 0.2871, 0.592], ["O", 0.071, 0.2545, 0.432], ["O", 0.5635, 0.5776, 0.3678], ["O", 0.6419, 0.7162, 0.82], ["O", 0.3765, 0.3898, 0.7862], ["Al", 0.0339, 0.0414, 0.5778], ["O", 0.334, 0.1057, 0.3805], ["O", 0.3738, 0.1882, 0.704], ["Y", 0.535, 0.1756, 0.6667], ["O", 0.2464, 0.5085, 0.7211], ["Al", 0.5508, 0.3695, 0.3252], ["O", 0.0811, 0.2656, 0.7799], ["O", 0.3926, 0.4627, 0.6261], ["Al", 0.9222, 0.5038, 0.77], ["Al", 0.9897, 0.6834, 0.3864], ["Y", 0.4021, 0.1459, 0.7876], ["O", 0.8241, 0.6499, 0.4002], ["O", 0.6161, 0.9499, 0.8068], ["O", 0.9404, 0.6647, 0.8823], ["O", 0.7191, 0.8281, 0.6888], ["O", 0.2108, 0.2872, 0.6896], ["O", 0.5346, 0.0243, 0.5105], ["Al", 0.6983, 0.4543, 0.7204], ["O", 0.314, 0.4851, 0.3384], ["O", 0.0838, 0.7072, 0.6072], ["O", 0.7252, 0.9812, 0.5824], ["Al", 0.1982, 0.5225, 0.4986], ["O", 0.6584, 0.2794, 0.5613], ["Y", 0.1935, 0.5366, 0.2769], ["O", 0.0197, 0.6658, 0.7658], ["O", 0.4639, 0.7165, 0.6436], ["O", 0.4307, 0.1882, 0.489], ["O", 0.9984, 0.3063, 0.6775], ["Al", 0.4114, 0.6856, 0.4466], ["Al", 0.8974, 0.9576, 0.3439], ["O", 0.8343, 0.37, 0.325], ["Al", 0.8354, 0.5003, 0.2965], ["Al", 0.7662, 0.715, 0.6785], ["O", 0.2057, 0.9463, 0.6385], ["O", 0.4374, 0.0833, 0.5928], ["Al", 0.2025, 0.3967, 0.3964], ["O", 0.2393, 0.8808, 0.5253], ["O", 0.8723, 0.9893, 0.4107], ["O", 0.8878, 0.2307, 0.5692], ["O", 0.4281, 0.6856, 0.8575], ["O", 0.343, 0.5066, 0.2385], ["Y", 0.6975, 0.483, 0.5852], ["Al", 0.9726, 0.7574, 0.5907], ["O", 0.2522, 0.4354, 0.8553], ["O", 0.2107, 0.1513, 0.8155], ["Al", 0.23, 0.7367, 0.5362], ["Al", 0.7087, 0.915, 0.4397], ["Al", 0.2959, 0.3704, 0.285], ["Al", 0.2232, 0.3026, 0.8141], ["Al", 0.0412, 0.5511, 0.5908], ["O", 0.8313, 0.4351, 0.7122], ["Al", 0.728, 0.6499, 0.3499], ["O", 0.1933, 0.3953, 0.5286], ["O", 0.1062, 0.9583, 0.7327], ["O", 0.607, 0.3825, 0.6635], ["O", 0.2635, 0.7393, 0.697], ["Al", 0.5671, 0.8071, 0.6968], ["Al", 0.9066, 0.1502, 0.4272], ["Al", 0.9386, 0.395, 0.3762], ["O", 0.9101, 0.1006, 0.3192], ["O", 0.6992, 0.5093, 0.313], ["O", 0.7435, 0.6141, 0.732], ["Y", 0.1495, 0.7977, 0.2911], ["O", 0.1463, 0.8049, 0.3731], ["O", 0.0969, 0.5798, 0.5246], ["O", 0.8495, 0.2444, 0.4026], ["O", 0.469, 0.9802, 0.3239], ["Al", 0.55, 0.7895, 0.8137], ["O", 0.0721, 0.3845, 0.35], ["Al", 0.2616, 0.5858, 0.8547], ["Al", 0.2985, 0.6579, 0.745], ["O", 0.3365, 0.8114, 0.5929], ["Y", 0.2221, 0.9219, 0.4407], ["O", 0.1416, 0.0408, 0.459], ["O", 0.3145, 0.3566, 0.4261], ["O", 0.8727, 0.1804, 0.8553], ["O", 0.006, 0.8938, 0.5581], ["Y", 0.1235, 0.7546, 0.8377], ["Al", 0.6182, 0.6549, 0.4985], ["O", 0.2615, 0.0223, 0.2908], ["O", 0.4446, 0.7265, 0.3798], ["O", 0.159, 0.618, 0.8912], ["O", 0.4267, 0.3548, 0.2902], ["Al", 0.1957, 0.0851, 0.3377], ["Al", 0.1265, 0.3539, 0.721], ["O", 0.5495, 0.2392, 0.8524], ["Al", 0.8643, 0.3074, 0.7046], ["O", 0.6457, 0.9834, 0.3948], ["O", 0.1849, 0.1778, 0.5819], ["O", 0.9601, 0.6456, 0.3183], ["Y", 0.8099, 0.0519, 0.6583], ["O", 0.9781, 0.0449, 0.6396], ["O", 0.1875, 0.2257, 0.3295], ["O", 0.5566, 0.6888, 0.5536], ["Y", 0.4199, 0.3863, 0.7041], ["Y", 0.4802, 0.5351, 0.8485], ["O", 0.8045, 0.1606, 0.746], ["Y", 0.1866, 0.3594, 0.6099], ["Al", 0.4677, 0.2067, 0.423], ["O", 0.9915, 0.8601, 0.8267], ["Al", 0.3012, 0.6906, 0.6401], ["Y", 0.1001, 0.7911, 0.6957], ["O", 0.0142, 0.7588, 0.4557], ["H", 0.7968, 0.5097, 0.2096], ["H", 0.4301, 0.575, 0.2398], ["H", 0.0177, 0.585, 0.226], ["H", 0.6239, 0.7604, 0.2849], ["H", 0.7926, 0.1036, 0.857], ["H", 0.5478, 0.2119, 0.8874], ["H", 0.1059, 0.5759, 0.9204], ["H", 0.9525, 0.7307, 0.9062]]}, "definitions": "The barrier for holes is the channel's valence edge less the insulator's, and that for electrons is the insulator's conduction edge less the channel's. By our own rule, the glass's valence edge passes over one filled level for every 20 anions, which in oxides usually puts it 0.2 to 0.7 eV under the highest, and with nitrogen can put it further. Its conduction edge passes over up to as many empty levels that are spread over fewer than ten atoms.", "run_times": ["r²SCAN and HSE06 on the channel in our DFT code, 2 runs (3 to 12 atoms): 17 to 235 s each on 16 vCPUs (AMD EPYC, Intel Xeon).", "melt, quench and vibrations of the glass with PET-MAD, 6 runs (115 atoms): 1,015 to 2,264 s each on 4 vCPUs (AMD EPYC, Intel Xeon).", "r²SCAN relaxation of the glass in our DFT code, 6 runs (115 atoms): 102 to 998 s each on 16 vCPUs (AMD EPYC, Intel Xeon).", "levels of the glass in our DFT code, once with HSE06 and twice with dielectric-dependent PBE0, 6 runs (115 atoms): 194 to 282 s each on 16 vCPUs (AMD EPYC, Intel Xeon).", "melt and quench of the film with PET-MAD, 16 runs (172 atoms): 1,478 to 4,420 s each on 4 vCPUs (AMD EPYC, Intel Xeon).", "relaxation of the sheet on the film with PET-MAD and D3, 16 runs (208 atoms): 349 to 1,325 s each on 4 vCPUs (AMD EPYC, Intel Xeon).", "r²SCAN+rVV10 relaxation of the stack in our DFT code, 16 runs (208 atoms): 93 to 242 s each on 16 vCPUs (AMD EPYC, Intel Xeon)."]}